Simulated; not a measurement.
{"formula": "KCrH2F6", "space_group": "C2/c", "property": "magnetic ground state among collinear orders", "method": {"name": "r²SCAN+U (U = 1 eV on Cr)", "program": "dft", "known_error": "On oxides and halides with a U in our tests, it told rightly whether a magnet has a net moment or is an antiferromagnet in 158 of 184, missed measured ordered moments by 0.3 μB on average, and gave an order to 10 of 11 that really have none. Its competing phases and elements may have used any of our builds. Put on one zero, their energies agreed within 0.13 meV per atom in nine of ten, but about one magnetic run in fifty ended in another state."}, "notes": ["The moments are spins alone, and a site's is that within a sphere whose radius is about 0.4 of its atom's shortest bond.", "In our tests on five chlorides and bromides, the gap in r²SCAN with a U was up to 1.5 eV too narrow. We have tested no fluoride, whose gap may be several eV too narrow."], "caution": "Some of these results are doubtful; see the notes after them.", "values": {"magnetic_order": "ferromagnetic", "kind_of_order_is_decided_in_this_method": false, "net_moment_μB_per_formula_unit": 3.0, "magnetisation_T": 0.27, "site_moments_μB": {"Cr": 2.38}, "list_of_orders": [{"order": "parallel spins", "energy_meV_per_magnetic_atom": 0}, {"order": "spins opposed in none of the Cr–Cr pairs at 3.06 Å and half at 6.19 Å", "energy_meV_per_magnetic_atom": 0.0}, {"order": "spins opposed in none of the Cr–Cr pairs at 3.06 Å and all at 6.19 Å", "energy_meV_per_magnetic_atom": 0.0}, {"order": "spins opposed in 1/4 of the Cr–Cr pairs at 3.06 Å and half at 6.19 Å", "energy_meV_per_magnetic_atom": 1.5}, {"order": "spins opposed in all of the Cr–Cr pairs at 3.06 Å and none at 6.19 Å", "energy_meV_per_magnetic_atom": 5.8}]}, "structure": {"cell": {"a": 10.363, "b": 9.545, "c": 5.451, "beta": 74.84}, "sites": [["K", "4e", 0, 0.1561, 0.25], ["Cr", "4e", 0, 0.573, 0.25], ["H", "8f", 0.141, 0.1616, 0.6923], ["F", "8f", 0.095, 0.4276, 0.016], ["F", "8f", 0.113, 0.289, 0.5643], ["F", "8f", 0.1404, 0.0781, 0.7935]], "relaxed_in": "r²SCAN+U (U = 1 eV on Cr)", "starting_structure": "a calculated one from the Alexandria database"}, "ground_state": {"method": "r²SCAN+U", "program": "dft", "energy_above_hull_meV_per_atom": 38}, "notes_on_the_results": {"notes": ["By their coarse meshes of k-points, the list's energies can be several meV off.", "The crystal's relaxation moved far from the starting structure.", "The magnetic order is undecided, since the lowest states are too close to rank with confidence. One of them has opposed spins and no net moment, and the values are for another.", "This is the lowest state found from 17 collinear starts. The list's distances and energies, per Cr, are from rougher runs with fewer k-points, on the structure relaxed from parallel spins. With the full k-points, and relaxed only where that promised a gain, the best other state lies within 0.1 meV per Cr of it. In the rougher runs, an opposed order at +2.9 meV per Cr has a gap in r²SCAN+U that is 0.17 eV wider than parallel spins'. The list leaves out further states, from +2.9 up."]}}